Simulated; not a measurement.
{"formula": "CaO", "space_group": "Fm-3m", "property": "surface energy and band edges", "of": {"face": "(2 1 0)", "termination": "half a plane of CaO, with CaO at 1.07 Å beneath it as cut"}, "method": {"name": "r²SCAN on a slab, with HSE06 for the band edges that are marked so", "program": "dft", "known_error": "In our tests on ten faces, ionisation energies were on average 0.4 eV off in HSE06 and 0.8 in r²SCAN, and up to 1.1 and 1.7 too low (MgO), and seven faces' affinities 0.3 and 0.4 eV off on average, and up to 0.9 and 1.2; the surface energy is untested."}, "notes": ["The band edges are the crystal's own, and leave out the face's states in the gap.", "The cut leaves half of one plane on each side, and a face that ends in a whole plane can have very different values.", "The cut breaks 23.3 Ca–O (2.40 Å) bonds per nm², for the two new faces together.", "The slab is bare and stoichiometric. A learned potential (PET-OMat) chose its cut and starting positions, from which r²SCAN relaxed it, with its middle held. A reconstruction may have been missed.", "The remaining notes are on the crystal's structure and ground state.", "The gap in r²SCAN is typically 20 to 30% too narrow, by our tests."], "values": {"surface_energy_J_per_m2": 1.32, "ionisation_energy_eV": 4.38, "electron_affinity_eV": 0.19, "ionisation_energy_hse06_eV": 5.0, "electron_affinity_hse06_eV": -0.31, "gap_at_face_eV": 3.09, "filled_surface_states_above_valence_top_eV": 0.34, "empty_surface_states_below_conduction_bottom_eV": 0.77, "tensile_surface_stress_averaged_over_directions_N_per_m": 1.0, "outer_atoms_move_out_from_slab_middle_A": {"Ca": -0.04, "O": -0.07}}, "measured": ["Measured on CaO (Fm-3m): electron affinity 0.8 eV (approximate).", "Measured on CaO (Fm-3m): electron affinity 1 eV.", "Measured on CaO (Fm-3m): mean surface energy 1.37 J/m² (296 K, surface enthalpy from heat of dissolution of powder, heat of solution calorimetry).", "Measured on CaO (Fm-3m): mean surface energy 1.31 J/m² (heat of solution).", "Measured on CaO (Fm-3m): mean surface energy 1.31 J/m² (298 K, surface enthalpy)."], "structure": {"cell": {"a": 4.795}, "sites": [["Ca", "4a", 0, 0, 0], ["O", "4b", 0.5, 0.5, 0.5]], "relaxed_in": "r²SCAN", "starting_structure": "a measured one from the Crystallography Open Database", "slab": {"atoms": 80, "thickness_A": 21.4, "surface_cell": {"a": 4.79, "b": 10.72, "gamma": 90.0}}}, "ground_state": {"method": "r²SCAN", "program": "dft", "energy_above_hull_meV_per_atom": 0, "magnetic_order": "none"}, "notes_on_the_results": {"notes": ["Another cut of this face gives 1.27 J/m²."]}, "run_times": {"this_property": ["The learned potential PET-OMat, first guess at the structure, which DFT may not use (2 atoms): 8 s on 4 vCPUs (AMD EPYC).", "The learned potential PET-OMat, screening and relaxations of candidate slabs, 3 runs (at most 128 atoms): from 22 s to 40 s (both of those: 1 face) on 16 vCPUs, summing to 89 s.", "r²SCAN relaxation in a fixed cell, 3 runs (cell with vacuum): from 15 s (20 atoms, 25 k-points, 2 steps) to 39 s (18 atoms, 20 k-points, 4 steps) on 4 vCPUs (AMD EPYC), summing to 72 s.", "r²SCAN relaxation in a fixed cell, 7 runs (cell with vacuum): from 10 s (24 atoms, 20 k-points, 3 steps) to 96 s (80 atoms, 8 k-points, 3 steps) on 16 vCPUs (AMD EPYC), summing to 5.0 min.", "r²SCAN single point, 13 runs: from 2 s (2 atoms, 396 k-points) to 38 s (30 atoms, 9 k-points, cell with vacuum) on 4 vCPUs (AMD EPYC), summing to 2.1 min.", "r²SCAN single point, 7 runs (cell with vacuum): from 7 s (36 atoms, 15 k-points) to 33 s (80 atoms, 10 k-points) on 16 vCPUs, summing to 2.2 min.", "r²SCAN single point with band energies, 5 runs (cell with vacuum): from 5 s (20 atoms, 36 k-points, bands at 28 k-points) to 2.5 min (80 atoms, 10 k-points, bands at 18 k-points) on 16 vCPUs (AMD EPYC), summing to 3.5 min.", "r²SCAN single point with band energies (2 atoms, 6×6×6 k-mesh, bands at 1 k-point): 1 s on 4 vCPUs (AMD EPYC).", "HSE06 single point, 6 runs: from 2 s (2 atoms, 6×6×6 k-mesh) to 8.8 min (60 atoms, 6 k-points, cell with vacuum) on 16 vCPUs, summing to 16 min.", "Together these used 7.9 vCPU-hours.", "These runs were for 5 cuts of its faces together."]}}